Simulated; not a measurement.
{"formula": "Dy2Co7B3", "space_group": "P6/mmm", "property": "magnetic ground state among collinear orders", "method": {"name": "r²SCAN", "program": "our DFT code", "known_error": "On metals of V to Ni other than oxides and halides in our tests, it told rightly whether a magnet has a net moment or is an antiferromagnet in 82 of 96, made strong magnets' net moments 14% too large on average, and gave moments to 13 of 22 that have no magnetic order. Its competing phases and elements may have used any of our builds. Put on one zero, their energies agreed within 0.13 meV per atom in nine of ten, but about one magnetic run in fifty ended in another state."}, "notes": ["The moments are spins alone, and a site's is that within a sphere whose radius is about 0.4 of its atom's shortest bond.", "A label such as Dy1 counts that element's sites, in the structure's order.", "Moments that are too large can reverse the polarisation's sign, as they do in iron.", "Dy is calculated as trivalent, with its 4f electrons held in the core, so their moment and levels are left out. Its PAW file is pslibrary's, regenerated with an added f projector that was set by agreement with VASP.", "r²SCAN puts the magnetic metals Cr, Fe and Co too low in energy beside many of their compounds, so one that has been made can seem unstable, most of all where that element is among its competing phases.", "In our tests r²SCAN made most magnetic metals' net moments too large, a few by over half. A weak moment can be several times too large, and even a large one may not be real."], "caution": "Some of these results are doubtful; see the notes after them.", "structure": {"cell": {"a": 5.021, "c": 12.597}, "sites": [["Dy", "1a", 0, 0, 0], ["Dy", "1b", 0, 0, 0.5], ["Dy", "2e", 0, 0, 0.2642], ["Co", "2c", "1/3", "2/3", 0], ["Co", "6i", 0.5, 0, 0.1535], ["Co", "6i", 0.5, 0, 0.3851], ["B", "2d", "1/3", "2/3", 0.5], ["B", "4h", "1/3", "2/3", 0.2707]], "relaxed_in": "r²SCAN", "starting_structure": "a measured one from the Crystallography Open Database"}, "values": {"magnetic_order_without_4f_moments": "ferromagnetic", "kind_of_order_is_decided_in_this_method": false, "net_moment_without_4f_moments_μB_per_formula_unit": 5.63, "magnetisation_without_4f_moments_T": 0.48, "site_moments_without_4f_moments_μB": {"Dy1": -0.21, "Dy3": -0.13, "Co1": 1.91, "Co2": [1.4, 1.33], "Co3": 0.22, "B2": -0.03}, "spin_polarisation_at_fermi_level_percent_without_4f_moments": -42, "list_of_orders": [{"order": "parallel spins", "energy_meV_per_magnetic_atom": 0}, {"order": "spins opposed in none of the Co1–Co2 pairs at 2.42 Å, none of the Co2–Co2 pairs at 3.83 Å and all at 8.70 Å", "energy_meV_per_magnetic_atom": 3.4}, {"order": "spins opposed in 1/6 of the Co1–Co2 pairs at 2.42 Å, none of the Co2–Co2 pairs at 3.83 Å and none at 8.70 Å", "energy_meV_per_magnetic_atom": 64}]}, "ground_state": {"method": "r²SCAN", "program": "our DFT code", "energy_above_hull_meV_per_atom": 31}, "notes_on_the_results": {"notes": ["By their coarse meshes of k-points, the list's energies can be several meV off.", "The polarisation is averaged over about 0.1 eV, and is negative since it favours the minority spin.", "The magnetic order is undecided, since the lowest states are too close to rank with confidence. One of them has opposed spins and no net moment, and the values are for another.", "This is the lowest state found from 54 collinear starts. The list's distances and energies, per magnetic atom, are from rougher runs with fewer k-points, on the structure relaxed from parallel spins. With the two compared states relaxed and with the full k-points, the best other state lies 3.0 meV per magnetic atom higher. The list leaves out further states, from +67 up. The atoms that count as magnetic here are 4/7 of the Co.", "In its magnetic order, a distortion shifts atoms by up to 0.03 Å, which is averaged out in the structure that is given.", "The search for the ground state has two passes, and its times and messages cover both. That descent is used where it ends clearly lower. The competing phases had no such descent, so a magnetic one may have a lower state too, which would raise the crystal against it. Other runs, those with parallel spins too, may have ended in higher fillings of the orbitals with no warning, so the differences between the magnetic orders can be off either way.", "The filling of the orbitals can lower the symmetry, and so split sites and k-points that would be equivalent. The space group, polarity and names of k-points here are those of the structure with any slight distortion averaged out. To within 0.01 Å, the relaxed atoms themselves have the space group Cmmm."]}}